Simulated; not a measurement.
{"molecule": "MoSF4", "what": "How tetrafluorosulfidomolybdenum ionises, takes up an electron and breaks into ions, in the gas", "formula": "F4MoS", "about": "Each species is calculated as one molecule in vacuum, in its lowest form found. Molecules are chosen to fill series, and some have never been made.", "series": ["The ions of MoSFₙ, in the gas", "Ions by the loss of S from MoSFₙ, in the gas", "Ions by the loss of F from MoSFₙ, in the gas"], "method": {"program": "PySCF 2.15.1, with density fitting. Our own code converges most of its orbitals, by direct minimisation, moves the atoms, and does some of its sums in a faster order.", "structures": "Relaxed in ωB97X-D3(BJ) and def2-TZVP (def2-SVP on C and H past 12 atoms), with core potentials beyond Kr, and with diffuse s and p functions for an anion. Differences of its forces gave the harmonic vibrations. Hirshfeld's charges and spins rest on spherical, spin-restricted Hartree–Fock atoms in their ground configurations, with fractional fillings.", "search": "A neutral's shapes, conformers and spins were searched with the learned potential OrbMol-v2, and then with DFT. Each ion was relaxed in its likely spins, first in def2-SVP, from the neutral's structure, from forms that the potential proposed and, with up to 8 atoms, from stretched and bent ones. It's the lowest form that any start reached, even if its bonds changed. Other isomers weren't searched for, and may lie lower.", "energies": "Differences of single points on those structures, with all electrons and scalar relativity (X2C), in x2c-TZVPPall with diffuse s, p and d functions (on H, x2c-TZVPall with a diffuse s). Each electronic state is the lowest found in ωB97X-D3(BJ), and the other methods start from it. Open shells are unrestricted, and so is a singlet where that was found to lower it. The main method is ωB97M-V, whose VV10 term is added after convergence, and B2GP-PLYP is a double hybrid. Each species has the spin that is lowest in ωB97M-V, unless all three other functionals put another lower. PBE0, and r²SCAN more so, tend to spread a hole or an extra electron too widely, which makes such ions too stable. An anion counts only if it holds its electron, in ωB97M-V and at its own structure, since the energy of one that doesn't depends on the basis.", "CCSD(T)": "On BHandHLYP's determinant of the same state, in x2c-QZVPPall with diffuse s to f functions (on H, x2c-TZVPPall with diffuse s and p). The empty orbitals are cut to the natural ones with fillings over about 10⁻⁴, and MP2 adds the rest. The valence is correlated, with the outer core of groups 1 to 12 and the filled d shell of groups 13 and 14. It isn't extrapolated to a complete basis.", "shared_terms": "Every method's value includes the same spin–orbit shift, from two-component X2C with Boettger's screening, in a split-valence basis, with 30% exact and 70% non-collinear Slater exchange, whose spin part is scaled where a transition metal's spin would otherwise change. In tests that scaling itself lowered a state by up to 0.14 eV (2% of an ionisation energy), and which states had it isn't recorded. The shift can also miss much of a degenerate level's lowering, which matters most in small radicals of heavy metals. Adiabatic values and thresholds are for 0 K, with the same unscaled zero-point energies. Vertical ones have none. An affinity is positive where the anion lies below the neutral.", "neutrals_whose_search_was_refined_in_PBE0-D3(BJ)_in_dft": ["MoF4"]}, "checks_against_measurements": ["On 24 measured vertical ionisation energies of transition metals' compounds (d⁰ and d¹⁰ halides and oxides, metallocenes and two carbonyls), ωB97M-V is off by a mean of 0.22 eV (2.3%), which passes the limit of 5% that was set beforehand, as do its trends. It had no case like this one, so this counts as unchecked.", "On 23 measured adiabatic ionisation energies of transition metals' compounds (small oxides, carbonyls, Cp compounds and three monofluorides), ωB97M-V is off by a mean of 0.22 eV (2.9%), which passes the limit of 5% that was set beforehand, as do its trends. It had no case like this one, so this counts as unchecked.", "On 36 measured adiabatic electron affinities of transition metals' compounds (mostly oxides and carbonyls, with only two halides), ωB97M-V is off by a mean of 0.20 eV (9.8%), which passes the limit of 12% that was set beforehand, as do its trends. It had no case like this one, so this counts as unchecked.", "On 14 measured vertical detachment energies (two thirds of them of metal halides' closed-shell anions), ωB97M-V is off by a mean of 0.13 eV (2.7%), but that is too few to judge. It gave no value for 1 more. Its mean signed error is -2.0%, and its largest is 0.22 eV. Its differences between related molecules are 17% off, and 5 of the 5 that are clearly not zero have the right sign. The other methods' mean errors are PBE0-D3(BJ) 11.1% on 14, r²SCAN-D4 15.0% on 14, B2GP-PLYP-D3(BJ) 5.4% on 14, CCSD(T) 1.2% on 14.", "On 16 measured thresholds of dissociative ionisation (of halomethanes, three hydrides and three carbonyls), ωB97M-V is off by a mean of 0.25 eV (2.1%), which passes the limit of 3% that was set beforehand, as do its trends. It had no case like this one, so this counts as unchecked.", "Vertical affinities and the other thresholds have no check of their own."], "check_of_the_search": "120 of these molecules, of up to 25 atoms, were drawn at random and calculated again from other starts, with twice the search. Of 63 main-group ones, 59 kept their ionisation energies and adiabatic affinity within 0.05 eV (about 0.5% of an ionisation energy), and in 1 a value changed by over 0.2 eV or only one search found the ion. Of 57 with a transition metal, 54 kept their ionisation energies and adiabatic affinity within 0.05 eV (about 0.5% of an ionisation energy), and in none a value changed by over 0.2 eV or only one search found the ion.", "check_in_a_second_code": "Psi4 1.11 repeated ωB97M-V's single points for 56 small molecules drawn at random, from its own first guess and with no search for the electronic state. Of 99 adiabatic ionisation energies and affinities, 88 agree within 0.02 eV (about 0.2% of an ionisation energy, or 1% of an affinity), and 9 differ by over 0.1 eV. In 8 of those Psi4's total energies are the higher, as they would be if it stopped in a higher state. The median difference is 0.3 meV. ", "doubts": ["Some of these results are doubtful; see the notes after them."], "ionisation": {"vertical_ionisation_energy": {"eV": {"ωB97M-V": 11.94, "PBE0-D3(BJ)": 11.87, "r²SCAN-D4": 11.68, "B2GP-PLYP-D3(BJ)": 12.16, "CCSD(T)": 12.17}, "agreement": "They agree on its sign, and span 0.49 eV (4% of ωB97M-V's).", "of_which_eV": {"spin–orbit": -0.01}}, "adiabatic_ionisation_energy": {"the_ion_is": "rearranged", "eV": {"ωB97M-V": 10.82, "PBE0-D3(BJ)": 10.82, "r²SCAN-D4": 11.06, "B2GP-PLYP-D3(BJ)": 11.54, "CCSD(T)": 11.24}, "agreement": "They agree on its sign, and span 0.72 eV (7% of ωB97M-V's).", "of_which_eV": {"zero-point": -0.01, "spin–orbit": 0.0}}, "the_ion's_relaxation_from_the_neutral's_structure_in_ωB97M-V_eV": -1.12, "the_orbital_that_is_emptied_in_ωB97M-V": {"percent_on": {"S 3p": 66, "F 2p": 16, "Mo 4d": 15}, "rms_radius_Å": 1.6, "without_that_electron_it_is_a": "doublet"}, "notes": ["MoSF4⁺ has 1 new S–F contact at a bonding distance (1.58 Å).", "A spectrum is unlikely to show the adiabatic value, since that form is so unlike the neutral, and a barrier may lie between them.", "In the search's def2-SVP, the lowest form with the neutral's bonds is a doublet 0.2 eV higher, which may not be a minimum."]}, "attachment": {"vertical_electron_affinity": {"eV": {"ωB97M-V": 2.83, "PBE0-D3(BJ)": 2.71, "r²SCAN-D4": 2.33, "B2GP-PLYP-D3(BJ)": 2.44, "CCSD(T)": 2.67}, "agreement": "They agree on its sign, and span 0.50 eV (18% of ωB97M-V's).", "of_which_eV": {"spin–orbit": 0.0}}, "adiabatic_electron_affinity": {"eV": {"ωB97M-V": 3.34, "PBE0-D3(BJ)": 3.18, "r²SCAN-D4": 2.91, "B2GP-PLYP-D3(BJ)": 2.99, "CCSD(T)": 3.19}, "agreement": "They agree on its sign, and span 0.43 eV (13% of ωB97M-V's).", "of_which_eV": {"zero-point": 0.04, "spin–orbit": 0.0}}, "anion's_vertical_detachment_energy": {"eV": {"ωB97M-V": 3.73, "PBE0-D3(BJ)": 3.58, "r²SCAN-D4": 3.17, "B2GP-PLYP-D3(BJ)": 3.25, "CCSD(T)": 3.51}, "agreement": "They agree on its sign, and span 0.56 eV (15% of ωB97M-V's).", "of_which_eV": {"spin–orbit": 0.0}}, "the_ion's_relaxation_from_the_neutral's_structure_in_ωB97M-V_eV": -0.47, "the_extra_electron's_orbital_in_the_relaxed_anion_in_ωB97M-V": {"percent_on": {"Mo 4d": 70, "F 2p": 24, "beyond the free atoms' filled and partly filled shells": 6}, "rms_radius_Å": 1.3, "without_that_electron_it_is_a": "singlet"}}, "breaking": {"a_threshold_is": "The least energy that an electron has to bring, for two parts at rest in their lowest forms. An ion can appear later than that, since no barrier or rate of breaking is calculated, and attachment happens only at the molecule's resonances, which aren't calculated either. A negative threshold means that the step gives out energy. To break a bond into neutrals or an ion pair, an electron usually has to excite the molecule first, which can take several eV more than the energy given. Only the breaks that are listed were calculated, and another, such as one within a ligand or the loss of H2 or HX, may need less.", "breaks": [{"parts": [{"species": "MoF4", "name": "molybdenum tetrafluoride", "spins": {"MoF4": "triplet", "MoF4⁺": "doublet", "MoF4⁻": "quartet"}, "in_ωB97M-V_eV": {"adiabatic ionisation energy": 9.56, "adiabatic electron affinity": 2.45}}, {"species": "S", "name": "sulfur atom", "spins": {"S": "triplet", "S⁺": "quartet", "S⁻": "doublet"}, "in_ωB97M-V_eV": {"adiabatic ionisation energy": 10.38, "adiabatic electron affinity": 2.13}}], "thresholds": [{"bond dissociation energy at 0 K": "MoSF4 → MoF4 + S", "eV": {"ωB97M-V": 3.43, "PBE0-D3(BJ)": 3.64, "r²SCAN-D4": 4.25, "B2GP-PLYP-D3(BJ)": 4.11, "CCSD(T)": 3.87}, "agreement": "They agree on its sign, and span 0.82 eV (24% of ωB97M-V's).", "of_which_eV": {"zero-point": -0.11, "spin–orbit": -0.01}}, {"dissociative ionisation": "e⁻ + MoSF4 → MoF4⁺ + S + 2 e⁻", "eV": {"ωB97M-V": 12.99, "PBE0-D3(BJ)": 13.12, "r²SCAN-D4": 13.44, "B2GP-PLYP-D3(BJ)": 13.57, "CCSD(T)": 13.4}, "agreement": "They agree on its sign, and span 0.58 eV (4% of ωB97M-V's).", "of_which_eV": {"zero-point": -0.06, "spin–orbit": -0.01}, "dissociation_energy_of_MoSF4⁺_into_these_in_ωB97M-V_eV": 2.17}, {"dissociative ionisation": "e⁻ + MoSF4 → MoF4 + S⁺ + 2 e⁻", "eV": {"ωB97M-V": 13.81, "PBE0-D3(BJ)": 14.04, "r²SCAN-D4": 14.62, "B2GP-PLYP-D3(BJ)": 14.37, "CCSD(T)": 14.12}, "agreement": "They agree on its sign, and span 0.81 eV (6% of ωB97M-V's).", "of_which_eV": {"zero-point": -0.11, "spin–orbit": 0.0}, "dissociation_energy_of_MoSF4⁺_into_these_in_ωB97M-V_eV": 2.99}, {"dissociative attachment": "e⁻ + MoSF4 → MoF4⁻ + S", "eV": {"ωB97M-V": 0.98, "PBE0-D3(BJ)": 1.32, "r²SCAN-D4": 2.02, "B2GP-PLYP-D3(BJ)": 1.71, "CCSD(T)": 1.33}, "agreement": "They agree on its sign, and span 1.04 eV (106% of ωB97M-V's).", "of_which_eV": {"zero-point": -0.12, "spin–orbit": -0.01}, "dissociation_energy_of_MoSF4⁻_into_these_in_ωB97M-V_eV": 4.31}, {"dissociative attachment": "e⁻ + MoSF4 → MoF4 + S⁻", "eV": {"ωB97M-V": 1.3, "PBE0-D3(BJ)": 1.57, "r²SCAN-D4": 2.12, "B2GP-PLYP-D3(BJ)": 2.11, "CCSD(T)": 1.85}, "agreement": "They agree on its sign, and span 0.82 eV (63% of ωB97M-V's).", "of_which_eV": {"zero-point": -0.11, "spin–orbit": -0.03}, "dissociation_energy_of_MoSF4⁻_into_these_in_ωB97M-V_eV": 4.64}, {"ion pair": "e⁻ + MoSF4 → MoF4⁺ + S⁻ + e⁻", "eV": {"ωB97M-V": 10.86, "PBE0-D3(BJ)": 11.05, "r²SCAN-D4": 11.31, "B2GP-PLYP-D3(BJ)": 11.57, "CCSD(T)": 11.37}, "agreement": "They agree on its sign, and span 0.71 eV (7% of ωB97M-V's).", "of_which_eV": {"zero-point": -0.06, "spin–orbit": -0.02}}]}, {"parts": [{"species": "MoSF3", "name": "trifluorosulfidomolybdenum", "spins": {"MoSF3": "doublet", "MoSF3⁺": "singlet", "MoSF3⁻": "triplet"}, "in_ωB97M-V_eV": {"adiabatic ionisation energy": 8.66, "adiabatic electron affinity": 2.7}}, {"species": "F", "name": "fluorine atom", "spins": {"F": "doublet", "F⁺": "triplet", "F⁻": "singlet"}, "in_ωB97M-V_eV": {"adiabatic ionisation energy": 17.43, "adiabatic electron affinity": 3.34}}], "thresholds": [{"bond dissociation energy at 0 K": "MoSF4 → MoSF3 + F", "eV": {"ωB97M-V": 4.29, "PBE0-D3(BJ)": 4.3, "r²SCAN-D4": 4.74, "B2GP-PLYP-D3(BJ)": 4.59, "CCSD(T)": 4.46}, "agreement": "They agree on its sign, and span 0.45 eV (10% of ωB97M-V's).", "of_which_eV": {"zero-point": -0.1, "spin–orbit": -0.01}}, {"dissociative ionisation": "e⁻ + MoSF4 → MoSF3⁺ + F + 2 e⁻", "eV": {"ωB97M-V": 12.95, "PBE0-D3(BJ)": 12.89, "r²SCAN-D4": 13.11, "B2GP-PLYP-D3(BJ)": 12.83, "CCSD(T)": 12.94}, "agreement": "They agree on its sign, and span 0.28 eV (2% of ωB97M-V's).", "of_which_eV": {"zero-point": -0.06, "spin–orbit": 0.0}, "dissociation_energy_of_MoSF4⁺_into_these_in_ωB97M-V_eV": 2.13}, {"dissociative ionisation": "e⁻ + MoSF4 → MoSF3 + F⁺ + 2 e⁻", "eV": {"ωB97M-V": 21.72, "PBE0-D3(BJ)": 21.73, "r²SCAN-D4": 22.26, "B2GP-PLYP-D3(BJ)": 21.96, "CCSD(T)": 21.79}, "agreement": "They agree on its sign, and span 0.54 eV (2% of ωB97M-V's).", "of_which_eV": {"zero-point": -0.1, "spin–orbit": 0.0}, "dissociation_energy_of_MoSF4⁺_into_these_in_ωB97M-V_eV": 10.9}, {"dissociative attachment": "e⁻ + MoSF4 → MoSF3⁻ + F", "eV": {"ωB97M-V": 1.59, "PBE0-D3(BJ)": 1.72, "r²SCAN-D4": 2.34, "B2GP-PLYP-D3(BJ)": 2.14, "CCSD(T)": 1.9}, "agreement": "They agree on its sign, and span 0.75 eV (47% of ωB97M-V's).", "of_which_eV": {"zero-point": -0.13, "spin–orbit": -0.01}, "dissociation_energy_of_MoSF4⁻_into_these_in_ωB97M-V_eV": 4.93}, {"dissociative attachment": "e⁻ + MoSF4 → MoSF3 + F⁻", "eV": {"ωB97M-V": 0.96, "PBE0-D3(BJ)": 1.08, "r²SCAN-D4": 1.45, "B2GP-PLYP-D3(BJ)": 1.24, "CCSD(T)": 1.12}, "agreement": "They agree on its sign, and span 0.49 eV (51% of ωB97M-V's).", "of_which_eV": {"zero-point": -0.1, "spin–orbit": 0.0}, "dissociation_energy_of_MoSF4⁻_into_these_in_ωB97M-V_eV": 4.29}, {"ion pair": "e⁻ + MoSF4 → MoSF3⁺ + F⁻ + e⁻", "eV": {"ωB97M-V": 9.62, "PBE0-D3(BJ)": 9.67, "r²SCAN-D4": 9.82, "B2GP-PLYP-D3(BJ)": 9.47, "CCSD(T)": 9.6}, "agreement": "They agree on its sign, and span 0.35 eV (4% of ωB97M-V's).", "of_which_eV": {"zero-point": -0.06, "spin–orbit": 0.0}}]}], "notes": ["In ωB97M-V the lowest dissociative ionisation here is e⁻ + MoSF4 → MoSF3⁺ + F + 2 e⁻, at 12.95 eV. It's the lowest in the other methods too.", "In ωB97M-V the lowest dissociative attachment here is e⁻ + MoSF4 → MoSF3 + F⁻, at 0.96 eV. It's the lowest in the other methods too."]}, "structures": [{"species": "MoSF4", "spin": "singlet", "starts_relaxed": {"by the learned potential": 16, "by DFT": 5}, "in_ωB97X-D3(BJ)": {"parts": [{"part": "Mo", "count": 1, "Hirshfeld_charge_e": 0.95}, {"part": "S", "count": 1, "distances_Å": {"Mo–S": 2.044}, "Hirshfeld_charge_e": -0.06}, {"part": "F", "count": 4, "distances_Å": {"Mo–F": 1.837}, "Hirshfeld_charge_e": -0.22}], "angles_degrees": {"F–Mo–F": [86, 149], "F–Mo–S": [106]}, "zero_point_energy_eV": 0.317, "harmonic_wavenumbers_cm⁻¹": "124 218 218 249 249 269 341 606 666 722 722 726", "atoms_Å": "Mo 0.000 0.000 0.000; S -0.021 -1.307 -1.571; F -0.825 -0.881 1.385; F 1.568 -0.332 0.897; F 0.834 1.512 -0.626; F -1.557 0.965 -0.136"}}, {"species": "MoSF4⁺", "spin": "doublet", "⟨S²⟩_in_ωB97M-V": 0.77, "starts_relaxed": {"by the learned potential": 22, "by DFT": 11}, "in_ωB97X-D3(BJ)": {"parts": [{"part": "Mo", "count": 1, "Hirshfeld_charge_e": 1.1, "Hirshfeld_spin": 0.83}, {"part": "S", "count": 1, "distances_Å": {"Mo–S": 2.174}, "Hirshfeld_charge_e": 0.28, "Hirshfeld_spin": -0.04}, {"part": "F", "count": 2, "distances_Å": {"Mo–F": 1.784}, "Hirshfeld_charge_e": -0.12, "Hirshfeld_spin": 0.04}, {"part": "F", "count": 1, "distances_Å": {"Mo–F": 1.794}, "Hirshfeld_charge_e": -0.13, "Hirshfeld_spin": 0.12}, {"part": "F", "count": 1, "distances_Å": {"Mo–F": 2.936}, "Hirshfeld_charge_e": -0.01, "Hirshfeld_spin": 0.02}], "angles_degrees": {"F–Mo–F": [88, 89, 113, 121, 130], "F–Mo–S": [32, 98, 104]}, "zero_point_energy_eV": 0.302, "harmonic_wavenumbers_cm⁻¹": "59 110 160 169 186 215 234 484 765 801 812 872", "atoms_Å": "Mo 0.000 0.000 0.000; S -0.925 -0.899 -1.750; F -1.153 -0.356 1.315; F 1.468 -1.030 0.058; F 0.340 1.677 -0.509; F -2.254 -0.054 -1.880"}}, {"species": "MoSF4⁻", "spin": "doublet", "⟨S²⟩_in_ωB97M-V": 0.76, "starts_relaxed": {"by the learned potential": 22, "by DFT": 9}, "in_ωB97X-D3(BJ)": {"parts": [{"part": "Mo", "count": 1, "Hirshfeld_charge_e": 0.7, "Hirshfeld_spin": 0.88}, {"part": "S", "count": 1, "distances_Å": {"Mo–S": 2.097}, "Hirshfeld_charge_e": -0.36, "Hirshfeld_spin": -0.07}, {"part": "F", "count": 4, "distances_Å": {"Mo–F": 1.905}, "Hirshfeld_charge_e": -0.34, "Hirshfeld_spin": 0.05}], "angles_degrees": {"F–Mo–F": [84, 142], "F–Mo–S": [109]}, "zero_point_energy_eV": 0.28, "harmonic_wavenumbers_cm⁻¹": "93 179 180 239 261 263 277 531 601 625 626 637", "atoms_Å": "Mo 0.000 0.000 0.000; S -0.063 -1.494 -1.471; F -0.806 -0.662 1.594; F 1.618 -0.168 0.992; F 0.844 1.548 -0.721; F -1.579 1.061 -0.119"}}], "notes_on_the_results": {"doubts": ["ωB97M-V is 0.55 eV from CCSD(T) for e⁻ + MoSF4 → MoF4 + S⁻ (and over 0.35 eV for the adiabatic ionisation energy and 4 more thresholds), so the main value is unsure.", "CCSD(T) is unsure, since its triples move it by 1.15 eV for e⁻ + MoSF4 → MoF4⁻ + S (and over 0.6 eV for 4 more thresholds).", "In the reference determinant of B2GP-PLYP-D3(BJ), MoSF4⁺ is a mixture of spins (⟨S²⟩ is 1.01, against 0.75 for a pure doublet), which makes B2GP-PLYP-D3(BJ) less sure."]}, "run_times": ["search over shapes, conformers and spins, with the learned potential OrbMol-v2, 2 runs (5 to 6 atoms): 16 to 18 s each on 4 vCPUs (AMD EPYC).", "ωB97X-D3(BJ) relaxations of a neutral species, with its vibrations, and its single points in four functionals and with spin–orbit coupling, and its ions at that structure, its Hartree–Fock orbitals and its dipole in small fields, in PySCF (6 atoms): 697 s on 8 vCPUs (Intel Xeon).", "CCSD(T) in a quadruple-zeta basis, in PySCF, 6 runs (6 atoms): 254 to 1,900 s each on 32 vCPUs (AMD EPYC, Intel Xeon).", "search over the ions' shapes, conformers and spins, with the learned potential OrbMol-v2, 3 runs (5 to 6 atoms): 26 to 30 s each on 4 vCPUs (AMD EPYC).", "ωB97X-D3(BJ) relaxations of a cation, with its vibrations, and its single points in four functionals and with spin–orbit coupling, in PySCF (6 atoms): 770 s on 8 vCPUs (Intel Xeon).", "ωB97X-D3(BJ) relaxations of an anion, with its vibrations, and its single points in four functionals and with spin–orbit coupling, in PySCF (6 atoms): 1,029 s on 8 vCPUs (AMD EPYC).", "ωB97X-D3(BJ) relaxations of a neutral species, with its vibrations, and its single points in four functionals and with spin–orbit coupling, and its ions at that structure, its Hartree–Fock orbitals and its dipole in small fields, in PySCF, 4 runs (1 to 5 atoms): 14 to 930 s each on 4 vCPUs (AMD EPYC).", "CCSD(T) in a quadruple-zeta basis, in PySCF, 12 runs (5 atoms): 202 to 1,470 s each on 16 vCPUs (AMD EPYC, Intel Xeon).", "ωB97X-D3(BJ) relaxations of a cation, with its vibrations, and its single points in four functionals and with spin–orbit coupling, in PySCF, 4 runs (1 to 5 atoms): 10 to 448 s each on 4 vCPUs (AMD EPYC).", "ωB97X-D3(BJ) relaxations of an anion, with its vibrations, and its single points in four functionals and with spin–orbit coupling, in PySCF, 4 runs (1 to 5 atoms): 13 to 1,597 s each on 4 vCPUs (AMD EPYC).", "CCSD(T) in a quadruple-zeta basis, in PySCF, 6 runs (1 atoms): 6 to 8 s each on 4 vCPUs (AMD EPYC).", "a repeat of a neutral's Hartree–Fock orbitals, in PySCF (6 atoms): 9 s on 16 vCPUs (Intel Xeon)."]}